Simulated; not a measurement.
{"formula": "Sr3GeN3", "space_group": "R-3", "property": "surface energy and band edges", "of": {"face": "(0 1 -1 2)", "termination": "Sr, with N at 0.45 Å beneath it as cut"}, "method": {"name": "r²SCAN on a slab, with HSE06 for the band edges that are marked so", "program": "dft", "known_error": "In our tests on ten faces, ionisation energies were on average 0.4 eV off in HSE06 and 0.8 in r²SCAN, and up to 1.1 and 1.7 too low (MgO), and seven faces' affinities 0.3 and 0.4 eV off on average, and up to 0.9 and 1.2; the surface energy is untested."}, "notes": ["The band edges given are the crystal's own.", "Broken Ge–Ge bonds may be left dangling, and a face that rebonds can have a far lower energy and other band edges.", "The surface stress is rough: in our test on one face of a metal, it went from 0.8 to 1.9 N/m with the mesh and the thickness.", "The cut breaks 12.8 Sr–N (2.61 to 2.87 Å) and 1.6 Ge–Ge (2.55 Å) bonds per nm², for the two new faces together.", "The slab is bare and stoichiometric. A learned potential (PET-OMat) chose its cut and starting positions, from which r²SCAN relaxed it, with its middle held. A reconstruction may have been missed."], "caution": "Some of these results are doubtful; see the notes after them.", "values": {"surface_energy_J_per_m2": 0.75, "ionisation_energy_eV": 2.91, "electron_affinity_eV": 2.49, "ionisation_energy_hse06_eV": 3.18, "electron_affinity_hse06_eV": 2.39, "work_function_eV": 2.39, "gap_at_face_eV": 0.0, "tensile_surface_stress_averaged_over_directions_N_per_m": -0.2, "outer_atoms_move_out_from_slab_middle_A": {"Sr": -0.04}}, "structure": {"cell": {"a": 9.677, "c": 9.803}, "sites": [["Sr", "18f", 0.0504, 0.2801, 0.1723], ["Ge", "6c", 0, 0, 0.3698], ["N", "18f", 0.0408, 0.2051, 0.6927]], "relaxed_in": "r²SCAN", "starting_structure": "a calculated one from the Open Quantum Materials Database", "slab": {"atoms": 70, "thickness_A": 21.2, "surface_cell": {"a": 6.47, "b": 9.68, "gamma": 90.0}}}, "ground_state": {"method": "r²SCAN", "program": "dft", "energy_above_hull_meV_per_atom": 0, "magnetic_order": "none"}, "notes_on_the_results": {"notes": ["Those differ slightly, which adds to the error of any difference between the runs, and can by itself fail a check.", "The face has states of its own at the Fermi level. Moments or a larger reconstruction could open a gap and lower the energy.", "HSE06 was run on a mesh that is coarse for a slab with no gap, so its band edges are less sure.", "The remaining notes are on the crystal's structure and ground state.", "In r²SCAN, a gap as narrow as this crystal's is often half the real one, or less."]}, "run_times": {"this_property": ["The learned potential PET-OMat, first guess at the structure, which DFT may not use (14 atoms): 12 s on 4 vCPUs (AMD EPYC).", "The learned potential PET-OMat, screening and relaxations of candidate slabs, 3 runs (at most 128 atoms): from 55 s (1 face) to 6.4 min (14 faces) on 16 vCPUs (AMD EPYC), summing to 8.4 min.", "r²SCAN relaxation in a fixed cell, 8 runs (cell with vacuum): from 36 s (56 atoms, 9 k-points, 6 steps) to 2.1 min (70 atoms, 24 k-points, 4 steps) on 16 vCPUs (AMD EPYC), summing to 7.0 min.", "r²SCAN single point, 3 runs (cell with vacuum): from 33 s (56 atoms, 9 k-points) to 2.6 min (84 atoms, 36 k-points) on 16 vCPUs (AMD EPYC), summing to 4.3 min.", "r²SCAN single point, 8 runs: from 8 s (28 atoms, 9 k-points, cell with vacuum) to 3.0 min (70 atoms, 54 k-points, cell with vacuum) on 16 vCPUs (AMD EPYC), summing to 6.9 min.", "r²SCAN single point (14 atoms, 150 k-points): 35 s on 4 vCPUs (AMD EPYC).", "HSE06 single point with band energies (14 atoms, 81 k-points, bands at 2 k-points): 31 s on 16 vCPUs (AMD EPYC).", "r²SCAN single point with band energies (14 atoms, 81 k-points, bands at 1 k-point): 10 s on 4 vCPUs (AMD EPYC).", "r²SCAN single point with band energies (42 atoms, 25 k-points, bands at 20 k-points, cell with vacuum): 56 s on 16 vCPUs (AMD EPYC).", "HSE06 single point (56 atoms, 9 k-points, cell with vacuum): 32 min on 16 vCPUs (AMD EPYC).", "HSE06 single point, 2 runs (cell with vacuum): 49 s (28 atoms, 9 k-points) and 2.8 min (42 atoms, 12 k-points) on 16 vCPUs (AMD EPYC).", "Together these used 17 vCPU-hours.", "These runs were for 3 cuts of its faces together."]}}